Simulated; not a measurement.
{"formula": "Mg8NiIr2", "space_group": "C2/m", "property": "optical response and colour of a metal", "method": {"name": "r²SCAN", "program": "dft", "known_error": "In our tests on 21 metals, its reflectance near 633 nm missed the measured one by 4 percentage points in the median, but by 19 to 28 in copper, TiN and AuAl₂, and in an earlier test by 38 in VN."}, "notes": ["The spectrum is that of independent particles, without local fields or spin–orbit coupling. The free electrons' damping isn't calculated, but taken as 0.1 eV. The transitions between bands are smeared by 0.1 eV, and their lifetimes, which would smooth peaks and dips, are left out.", "A reflectance is a flat surface's at normal incidence, and the colour is that of its mirror reflection in daylight. They and ε are means over polarisations. The film is free-standing and has that mean ε, and the sunlight is AM1.5G. The sphere is far smaller than the wavelength, and a value for a range is a mean over photon energy. The dip is the lowest clear local minimum from 390 to 750 nm, and its place is only rough.", "The lowest plasmon is taken as the first energy at which ε₁ rises through zero with an ε₂ under 2, or under 5 if that zero is sharp. The strongest peak of energy loss can lie far higher. Over 8 eV ε₁ often grazes zero, so the plasmon can be many eV wide, and another zero could have counted. Its energy hasn't been tested against measurement."], "structure": {"cell": {"a": 14.684, "b": 4.512, "c": 6.334, "beta": 114.04}, "sites": [["Mg", "4i", 0.1317, 0, 0.4194], ["Mg", "4i", 0.1569, 0, 0.902], ["Mg", "4i", 0.3229, 0, 0.7875], ["Mg", "4i", 0.4882, 0, 0.2633], ["Ni", "2a", 0, 0, 0], ["Ir", "4i", 0.3156, 0, 0.3309]], "relaxed_in": "r²SCAN", "starting_structure": "a calculated one from the Alexandria database"}, "values": {"unscreened_plasma_energy_of_free_electrons_eV": 4.87, "least_unscreened_plasma_energy_over_polarisations_eV": 4.46, "polarisation_of_plasmon_and_onset": "in the direction in which the crystal conducts best", "lowest_plasmon_eV": 13.49, "interband_onset_eV": null, "reflectance_percent": {"450 nm": 54, "550 nm": 59, "633 nm": 64, "650 nm": 64}, "permittivity_at_633_nm": {"ε1": -9.1, "ε2": 16}, "dip_in_reflectance": {"wavelength_nm": 460, "reflectance_percent": 54}, "interband_ε2": {"0.5 eV": 59, "0.75 eV": 42, "1 eV": 36, "1.25 eV": 33, "1.5 eV": 22, "2 eV": 16, "3 eV": 13, "5 eV": 3.1}, "plasmonic_quality_−ε1/ε2_at_633_nm": 0.55, "colour_CIELAB": {"L*": 82, "a*": 2, "b*": 4, "C*": 5}, "sunlight_absorbed_by_an_opaque_piece_percent": 33, "daylight_through_a_10_nm_film_percent": 29, "width_of_hyperbolic_range_eV": 0.0, "absorption_of_a_small_sphere_in_water_um2_per_um3": {"400 to 700 nm": 18, "700 to 1350 nm": 4.6}, "mean_interband_ε2_from_800_to_2500_nm": 37}, "ground_state": {"method": "r²SCAN", "program": "dft", "energy_above_hull_meV_per_atom": 72, "magnetic_order": "none"}, "notes_on_the_results": {"notes": ["The free electrons' plasma energy is 4.87 eV (5.1 along b, 5.0 perpendicular to the ab plane and 4.5 along a). The plasmon is given for light polarised in the direction in which the crystal conducts best. With the transitions between bands, the lowest plasmon lies at 13.49 eV, where that polarisation's ε₁ rises through zero and ε₂, with the free electrons' part, is 0.63.", "For light polarised in the direction in which the crystal conducts best, the ε₂ of the transitions between bands is already over 1 at 0.3 eV, the lowest energy that is looked at, so no onset is given. A clear window, in which it stays under 1 just above the plasmon, is looked for only where the plasmon lies under 5 eV.", "At 633 nm, depending on the polarisation, the reflectance runs from 61 to 65%, a contrast of 4 points.", "Between 0.5 and 5 eV, a small sphere of it in water absorbs with its most prominent peak at 4.88 eV, where its cross-section for each volume is 145 μm² per μm³ and ε is −2.5 + 3.2i. The sphere's plasmon needs ε₁ near −3.5 and a small ε₂."]}, "run_times": {"this_property": ["r²SCAN single point with independent-particle optics (11 atoms, 320 k-points, 80-point k-mesh for the optics, 140 bands, k·p interpolation between the k-points): 36 s on 16 vCPUs (AMD EPYC)."]}}